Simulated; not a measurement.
{"formula": "TiRhIrGe", "space_group": "I-4m2", "property": "electric field gradients and quadrupole couplings", "method": {"name": "r²SCAN", "program": "dft", "known_error": "These runs use's own PAW data, which differ from the ground state's."}, "notes": ["The gradients are for atoms at rest. Vzz is the tensor's principal value of largest size. A coupling is the size of eQVzz/h, for the isotope's tabulated quadrupole moment Q (Stone, IAEA, INDC(NDS)-0833, 2021).", "Spin–orbit coupling is left out, which can move the gradients at and beside Ir. In our tests it moved some heavy elements' by next to nothing, and Bi's in Bi₂Se₃ by over half."], "caution": "Some of these results are doubtful; see the notes after them.", "structure": {"cell": {"a": 3.969, "c": 7.226}, "sites": [["Ti", "2a", 0, 0, 0], ["Rh", "2c", 0, 0.5, 0.25], ["Ir", "2d", 0, 0.5, 0.75], ["Ge", "2b", 0, 0, 0.5]], "relaxed_in": "r²SCAN", "starting_structure": "a calculated one from the Alexandria database"}, "values": {"sites": {"Ti": {"Vzz_1e21_V_per_m2": -2.6, "asymmetry": 0.0, "isotope": "49Ti", "quadrupole_coupling_size_MHz": 15.5, "highest_NQR_line_MHz": 3.32}, "Rh": {"Vzz_1e21_V_per_m2": -0.92, "asymmetry": 0.0}, "Ir": {"Vzz_1e21_V_per_m2": -0.12, "asymmetry": 0.0, "Vzz_axis": "along c", "isotope": "191Ir", "quadrupole_coupling_size_MHz": 2.29, "highest_NQR_line_MHz": 1.15}, "Ge": {"Vzz_1e21_V_per_m2": 3.0, "asymmetry": 0.0, "isotope": "73Ge", "quadrupole_coupling_size_MHz": 14.2, "highest_NQR_line_MHz": 2.37}}}, "ground_state": {"method": "r²SCAN", "program": "dft", "energy_above_hull_meV_per_atom": 20, "magnetic_order": "none"}, "notes_on_the_results": {"notes": ["At Ir, a coarser mesh of k-points changes the gradient by 11%.", "By Löwdin's projections in the DFT code, Ir's d orbitals hold 8.06 electrons, and dxy + dx²−y² − (dxz + dyz)/2 − dz² is −0.06, with z along the axis of Vzz. These counts move charge from anions to cations, so they compare only between sites with like neighbours, and to about 0.03 electron. A positive imbalance makes Vzz more positive, but uneven p orbitals, which aren't counted, often outweigh it.", "The gradient at Ir is less sure than the known error says.", "At Ti, Rh and Ge, a coarser mesh of k-points may change the gradient by up to a quarter, or by 0.04 × 10²¹ V/m² where it is small."]}, "run_times": {"this_property": ["r²SCAN single point with electric field gradients (4 atoms, 18,000 k-points): 2.6 min on 4 vCPUs (Intel Xeon).", "r²SCAN single point with electric field gradients on a coarser k-mesh as a check (4 atoms, 6,912 k-points): 73 s on 4 vCPUs (Intel Xeon).", "r²SCAN single point (4 atoms, 3,888 k-points): 37 s on 4 vCPUs (AMD EPYC).", "Together these used 18 vCPU-minutes."]}}